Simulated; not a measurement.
{"material": "amorphous P₀.₆Mg₀.₄O₁.₆₃N₀.₁₈ on 4H-SiC", "family": "amorphous insulators on GaN and silicon carbide", "design": {"channel": "4H-SiC", "host": "P", "guest": "Mg", "share": 0.4, "nitrogen": 0.1}, "what": "one cell of amorphous P₀.₆Mg₀.₄O₁.₆₃N₀.₁₈", "formula": "Mg17N7O69P25", "method": "Quenched from the melt with the learned potential PET-MAD, which also gave the vibrations, and relaxed with its cell in r²SCAN (our DFT code). The gap with vibrations is from one snapshot, so its difference from the gap at rest is noisy. A gap is at Γ. It passes over one filled level for every 20 anions, and up to as many empty ones that are spread over fewer than ten atoms. The optical permittivity is from r²SCAN in VASP.", "check_against_measurements": {"summary": "Barriers for holes were compared with 18 photoemission values from three groups, mostly of simple oxides on GaN. A change of insulator within one group's values was 0.63 eV off, against 1.03 eV for predicting no change, but among the metal oxides alone it was hardly better than predicting no change. Barriers for electrons failed the same check (1.6 eV off, no better than no change), and oxynitrides, the interface's own dipole and the other properties are unchecked.", "properties": {"barrier for holes": {"bar": "missed, with an error in a change of 0.63 eV, where 0.5 was allowed and predicting no change gives 1.03", "least_change_taken_as_resolved": "0.65 eV"}}, "failed": {"barrier for electrons": "an error in a change of 1.63 eV, against a bar of 0.50 and 1.60 for predicting no change"}}, "known_limit": "Against 12 measured cases on GaN and SiC, ten of this method's conduction edges were within about 0.8 eV, as often high as low. MgO's was about 3 eV too low, and that of an oxide of Al and Ti 1.5 eV too high. So a change in the barrier for electrons between insulators was no better than predicting none.", "caveats": ["By our own rule, a cell is partly crystallised if its cations' strongest Bragg peak is over half a perfect crystal's. Glassy ones have 0.15 to 0.4 of it, and some lie between.", "The hybrid's gaps of these glasses can miss those of real films by about 2 eV either way. Silica's is 9.9 eV against a measured 8.9 (Afanas'ev and Stesmans, 2000), and MgO's barriers on GaN are 2.3 eV for holes and 0.1 for electrons, against a measured 1.2 and 2.8 (Supardan and colleagues, 2019)."], "quench_ps": 15.0, "partly_crystallised": false, "density_g_cm3": 2.173, "optical_permittivity_zz": 2.144, "gap_ev": {"r2scan": 5.086, "hse06": 6.024, "dielectric_dependent_pbe0": 8.809, "dielectric_dependent_pbe0_with_vibrations": 8.572}, "cations": {"Mg": {"anions_around": 4.412, "median_bond_angstrom": 2.005}, "P": {"anions_around": 4.0, "median_bond_angstrom": 1.545}}, "largest_force_left_ev_angstrom": 0.038, "structure_from_learned_potential": {"lattice_angstrom": [[12.248, 0.0, 0.0], [0.0, 12.248, 0.0], [0.0, 0.0, 12.248]], "sites_fractional": [["O", 0.0098, 0.0788, 0.8225], ["O", 0.5051, 0.6816, 0.5726], ["N", 0.2743, 0.3387, 0.3461], ["O", 0.7704, 0.9787, 0.356], ["O", 0.6876, 0.3172, 0.4097], ["O", 0.7546, 0.0822, 0.5349], ["O", 0.2019, 0.3881, 0.8334], ["P", 0.966, 0.1806, 0.8741], ["O", 0.5411, 0.6435, 0.14], ["O", 0.5323, 0.8068, 0.7234], ["O", 0.4703, 0.3809, 0.5277], ["N", 0.3191, 0.1542, 0.2222], ["O", 0.5949, 0.2589, 0.6441], ["O", 0.8716, 0.5815, 0.7274], ["P", 0.2993, 0.3791, 0.0381], ["O", 0.3869, 0.4408, 0.9772], ["P", 0.491, 0.6572, 0.2495], ["P", 0.5781, 0.8704, 0.8303], ["O", 0.0813, 0.3626, 0.4336], ["O", 0.6043, 0.9821, 0.7882], ["O", 0.1365, 0.9185, 0.6557], ["P", 0.4489, 0.7205, 0.6747], ["P", 0.7399, 0.3769, 0.0853], ["Mg", 0.4008, 0.496, 0.8318], ["P", 0.6964, 0.0158, 0.4508], ["O", 0.8653, 0.7668, 0.818], ["Mg", 0.9555, 0.439, 0.4845], ["O", 0.2351, 0.2798, 0.5416], ["O", 0.7039, 0.1382, 0.2459], ["Mg", 0.6913, 0.6322, 0.0834], ["Mg", 0.7167, 0.2404, 0.5434], ["P", 0.1684, 0.4913, 0.9116], ["O", 0.8851, 0.1492, 0.3471], ["O", 0.6811, 0.2781, 0.031], ["O", 0.7531, 0.6651, 0.4399], ["O", 0.3336, 0.9977, 0.9856], ["Mg", 0.5406, 0.1341, 0.2514], ["O", 0.2081, 0.1845, 0.7978], ["N", 0.6634, 0.7983, 0.8881], ["O", 0.2502, 0.0914, 0.6181], ["P", 0.9542, 0.2792, 0.6539], ["O", 0.0201, 0.3849, 0.6584], ["Mg", 0.6503, 0.7353, 0.5396], ["N", 0.0579, 0.2618, 0.9265], ["O", 0.2385, 0.581, 0.8638], ["Mg", 0.4319, 0.4252, 0.3816], ["O", 0.1067, 0.657, 0.6873], ["O", 0.6677, 0.0748, 0.0102], ["O", 0.933, 0.7519, 0.63], ["P", 0.1177, 0.9062, 0.5315], ["P", 0.3469, 0.2719, 0.2563], ["Mg", 0.0065, 0.3912, 0.0194], ["Mg", 0.1186, 0.0801, 0.7107], ["O", 0.1409, 0.1725, 0.3932], ["O", 0.4499, 0.8846, 0.4052], ["O", 0.8675, 0.0301, 0.1784], ["O", 0.4608, 0.9804, 0.584], ["P", 0.3129, 0.1787, 0.56], ["O", 0.0209, 0.9686, 0.4892], ["O", 0.3591, 0.1379, 0.4547], ["Mg", 0.3115, 0.9394, 0.6353], ["P", 0.7392, 0.3983, 0.3355], ["O", 0.511, 0.1764, 0.0917], ["O", 0.8613, 0.3745, 0.0683], ["O", 0.3024, 0.9258, 0.2667], ["O", 0.0179, 0.1803, 0.6107], ["P", 0.7037, 0.6297, 0.3344], ["Mg", 0.5063, 0.1062, 0.7664], ["O", 0.4026, 0.2197, 0.6444], ["O", 0.5041, 0.9577, 0.22], ["O", 0.43, 0.5655, 0.3014], ["O", 0.5874, 0.6918, 0.3347], ["O", 0.3732, 0.0003, 0.7829], ["P", 0.4897, 0.3253, 0.635], ["O", 0.6381, 0.903, 0.5005], ["Mg", 0.2569, 0.0595, 0.3454], ["O", 0.876, 0.1656, 0.9537], ["P", 0.5995, 0.1754, 0.0024], ["O", 0.2726, 0.8415, 0.8653], ["O", 0.5474, 0.1955, 0.8923], ["P", 0.7877, 0.7965, 0.9249], ["O", 0.721, 0.3585, 0.2147], ["O", 0.8378, 0.9014, 0.9605], ["O", 0.8602, 0.3056, 0.5752], ["P", 0.1849, 0.2628, 0.8872], ["O", 0.4642, 0.3926, 0.7334], ["P", 0.8112, 0.0847, 0.2716], ["O", 0.4175, 0.7636, 0.2487], ["O", 0.9089, 0.2518, 0.7711], ["Mg", 0.2437, 0.7165, 0.7737], ["O", 0.0945, 0.775, 0.5132], ["P", 0.0372, 0.6886, 0.5872], ["O", 0.045, 0.508, 0.8956], ["O", 0.8534, 0.434, 0.36], ["N", 0.5765, 0.0639, 0.417], ["N", 0.1828, 0.4498, 0.0344], ["O", 0.7617, 0.6449, 0.2297], ["O", 0.4672, 0.2922, 0.2922], ["O", 0.2239, 0.9304, 0.4733], ["P", 0.5163, 0.9648, 0.4777], ["Mg", 0.3536, 0.1298, 0.0645], ["P", 0.1788, 0.2913, 0.4186], ["Mg", 0.8177, 0.0379, 0.0274], ["O", 0.0054, 0.5883, 0.5257], ["Mg", 0.996, 0.1218, 0.4546], ["O", 0.3387, 0.3636, 0.1566], ["N", 0.2722, 0.2595, 0.986], ["P", 0.4177, 0.8908, 0.2726], ["O", 0.7343, 0.7248, 0.6675], ["O", 0.4725, 0.871, 0.9073], ["O", 0.6843, 0.4791, 0.0513], ["P", 0.8432, 0.6997, 0.7131], ["Mg", 0.014, 0.5198, 0.7386], ["O", 0.6612, 0.505, 0.3437], ["O", 0.3397, 0.7795, 0.6524], ["P", 0.3554, 0.9302, 0.8864], ["O", 0.4198, 0.6361, 0.7608], ["O", 0.8031, 0.7012, 0.0009]]}, "structure_after_r2scan": {"lattice_angstrom": [[12.148, -0.358, -0.198], [-0.358, 12.026, 0.059], [-0.198, 0.059, 12.514]], "sites_fractional": [["O", 0.9933, 0.0683, 0.8074], ["O", 0.4982, 0.688, 0.5685], ["N", 0.2803, 0.3406, 0.3426], ["O", 0.7636, 0.9819, 0.3547], ["O", 0.6906, 0.3217, 0.4088], ["O", 0.7683, 0.0914, 0.5275], ["O", 0.204, 0.3694, 0.8376], ["P", 0.9572, 0.1692, 0.8618], ["O", 0.5448, 0.6489, 0.1435], ["O", 0.53, 0.8119, 0.7195], ["O", 0.4808, 0.3929, 0.5303], ["N", 0.3139, 0.1503, 0.2258], ["O", 0.6089, 0.2767, 0.6455], ["O", 0.8669, 0.5795, 0.7404], ["P", 0.3036, 0.3718, 0.0381], ["O", 0.3918, 0.434, 0.9749], ["P", 0.4947, 0.661, 0.2492], ["P", 0.5759, 0.8742, 0.8271], ["O", 0.0929, 0.3674, 0.4322], ["O", 0.6032, 0.9913, 0.7901], ["O", 0.1328, 0.9175, 0.6512], ["P", 0.4438, 0.7225, 0.6683], ["P", 0.7459, 0.3781, 0.0918], ["Mg", 0.402, 0.4918, 0.8297], ["P", 0.6988, 0.0219, 0.4498], ["O", 0.8604, 0.7732, 0.8163], ["Mg", 0.9643, 0.4362, 0.4761], ["O", 0.2478, 0.2863, 0.5372], ["O", 0.7022, 0.1451, 0.2479], ["Mg", 0.6969, 0.6365, 0.0908], ["Mg", 0.7205, 0.248, 0.5434], ["P", 0.1706, 0.4747, 0.9084], ["O", 0.8923, 0.1532, 0.3383], ["O", 0.6823, 0.2767, 0.0382], ["O", 0.7586, 0.6807, 0.4419], ["O", 0.3376, 0.9895, 0.9818], ["Mg", 0.5392, 0.1411, 0.2556], ["O", 0.2079, 0.1623, 0.8106], ["N", 0.6613, 0.8017, 0.8827], ["O", 0.2503, 0.0963, 0.6205], ["P", 0.965, 0.2816, 0.6502], ["O", 0.0377, 0.388, 0.6615], ["Mg", 0.6497, 0.7369, 0.5384], ["N", 0.0558, 0.2413, 0.9268], ["O", 0.2404, 0.5671, 0.8564], ["Mg", 0.4399, 0.4261, 0.3838], ["O", 0.1001, 0.657, 0.6877], ["O", 0.6531, 0.0705, 0.0169], ["O", 0.9268, 0.751, 0.6354], ["P", 0.1091, 0.9071, 0.5298], ["P", 0.3473, 0.2717, 0.256], ["Mg", 0.0089, 0.3725, 0.0188], ["Mg", 0.1138, 0.074, 0.7089], ["O", 0.1408, 0.1722, 0.3958], ["O", 0.4482, 0.8846, 0.4072], ["O", 0.8526, 0.0325, 0.1754], ["O", 0.4605, 0.9803, 0.5832], ["P", 0.3181, 0.1818, 0.5599], ["O", 0.0116, 0.9675, 0.4893], ["O", 0.3608, 0.1385, 0.4588], ["Mg", 0.3084, 0.9412, 0.6348], ["P", 0.7422, 0.4055, 0.3345], ["O", 0.506, 0.1767, 0.0965], ["O", 0.868, 0.3688, 0.0823], ["O", 0.2964, 0.9174, 0.2726], ["O", 0.0229, 0.1816, 0.6089], ["P", 0.7105, 0.6427, 0.3366], ["Mg", 0.5022, 0.1113, 0.7743], ["O", 0.4136, 0.2234, 0.643], ["O", 0.4978, 0.9685, 0.2274], ["O", 0.4328, 0.5651, 0.3], ["O", 0.5933, 0.7002, 0.3341], ["O", 0.3706, 0.9977, 0.7822], ["P", 0.502, 0.3366, 0.6358], ["O", 0.6384, 0.9078, 0.504], ["Mg", 0.252, 0.0545, 0.3495], ["O", 0.861, 0.1592, 0.9324], ["P", 0.5918, 0.1743, 0.0095], ["O", 0.268, 0.8311, 0.8612], ["O", 0.5404, 0.1984, 0.9008], ["P", 0.7868, 0.8005, 0.9209], ["O", 0.7181, 0.366, 0.2167], ["O", 0.8413, 0.908, 0.9579], ["O", 0.8732, 0.3114, 0.5685], ["P", 0.1843, 0.2438, 0.8936], ["O", 0.4759, 0.4006, 0.7325], ["P", 0.8074, 0.0886, 0.2688], ["O", 0.4208, 0.7652, 0.247], ["O", 0.913, 0.2517, 0.7614], ["Mg", 0.2452, 0.705, 0.7684], ["O", 0.0818, 0.7736, 0.5133], ["P", 0.0258, 0.6875, 0.5912], ["O", 0.0461, 0.4872, 0.8926], ["O", 0.8599, 0.4432, 0.3553], ["N", 0.5789, 0.0714, 0.4226], ["N", 0.1883, 0.4397, 0.0308], ["O", 0.7682, 0.6617, 0.2352], ["O", 0.4701, 0.2941, 0.2939], ["O", 0.2147, 0.9345, 0.4721], ["P", 0.5163, 0.9681, 0.4814], ["Mg", 0.3478, 0.1165, 0.0729], ["P", 0.1857, 0.2934, 0.4172], ["Mg", 0.8052, 0.0397, 0.0252], ["O", 0.9869, 0.5851, 0.5324], ["Mg", 0.9922, 0.1234, 0.4557], ["O", 0.3441, 0.3626, 0.1557], ["N", 0.2704, 0.2468, 0.9941], ["P", 0.4139, 0.8921, 0.2777], ["O", 0.7263, 0.7113, 0.6689], ["O", 0.471, 0.867, 0.9013], ["O", 0.6995, 0.4828, 0.0526], ["P", 0.837, 0.6967, 0.7181], ["Mg", 0.0071, 0.517, 0.7431], ["O", 0.6677, 0.5127, 0.344], ["O", 0.3342, 0.7791, 0.6471], ["P", 0.3538, 0.9241, 0.8833], ["O", 0.4136, 0.6334, 0.7512], ["O", 0.8002, 0.7035, 0.9958]]}, "run_times": ["r²SCAN and HSE06 on the channel's crystal in our DFT code (8 atoms): 8 s on 16 vCPUs (Intel Xeon).", "melt, quench and vibrations of the glass with PET-MAD, 6 runs (118 atoms): 2,331 to 2,691 s each on 4 vCPUs (AMD EPYC).", "r²SCAN relaxation of the glass in our DFT code, 5 runs (118 atoms): 237 to 1,331 s each on 16 vCPUs (Intel Xeon).", "levels of the glass in our DFT code, once with HSE06 and twice with dielectric-dependent PBE0, 5 runs (118 atoms): 442 to 679 s each on 16 vCPUs (Intel Xeon).", "r²SCAN relaxation of the glass in our DFT code, with no result: 1,671 s on 16 vCPUs (Intel Xeon).", "melt and quench of the insulator on the channel with PET-MAD, 10 runs (292 atoms): 684 to 2,014 s each on 16 vCPUs (AMD EPYC, Intel Xeon).", "r²SCAN relaxation of the stack in our DFT code, 10 runs (388 atoms): 291 to 726 s each on 16 vCPUs (AMD EPYC, Intel Xeon)."]}